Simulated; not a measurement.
{"material": "amorphous SiO₂/largely crystalline HfO₂ with an oxide layer of 75% Al and 25% Ho", "family": "dipole layers between amorphous silica and largely crystalline hafnia", "design": {"dopant": "Al", "codopant": "Ho", "share": 25}, "added_cations_1e14_per_cm2": {"Al": 5.44, "Ho": 1.81}, "method": "Learned potentials made this structure. NEP89 quenched the two films, and PET-MAD relaxed them, and then, with every mass set to 25 u, melted the middle of the stack at 5000 K, held it at 3200 K for 4.5 ps, cooled it to 1400 K in 9 ps and then to 100 K, and relaxed it. r²SCAN in our DFT code at 500 eV (PAW, Γ point, dipole correction) then relaxed it for up to 12 steps, towards 0.12 eV/Å. Atoms tagged 0 stayed where the potentials put them, and those tagged 2 moved as one body. The undoped stacks' and crystalline oxides' values were calculated beforehand in our DFT code, with the same PAW files. A threshold shift is the vacuum step of a blank, which is the same stack with a layer of HfO₂, less this stack's. The learned potential is poor for open 4f shells, so it melted Y in place of Ho, and only the DFT relaxation tells the two apart. There Ho is trivalent, with its 4f electrons held in the core, so their levels are left out of the gap.", "check_against_measurements": "This method missed its check: for six elements, differences between mean shifts were 0.32 V off, where 0.25 was allowed and predicting no change gives 0.44. That supports a large change's direction, and not its size. The other quantities are unchecked. Measured with Al alone, in other stacks: +40 mV for each 10¹⁴/cm² (Suarez-Segovia et al., IEEE Electron Device Letters), and +0.12 V for 0.56 nm of its oxide (Zheng et al., IEEE Transactions on Electron Devices, 2022). No measured shift was compared for Ho.", "limits": "There is no silicon channel, gate metal or fixed charge, and the layer was put at the interface by hand. The potentials have no explicit long-range electrostatics. PET-MAD's energies favour large dipoles more than r²SCAN's do, so it probably exaggerates differences between layers. The slab's free faces can set its gap. The melt's height is fixed by an assumed volume for each oxide, which the added thickness mostly repeats.", "note": "This is one small glass. Its step scatters from glass to glass by 0.6 to 1.2 V, depending on the layer, so only the mean of many is a prediction. A state's shares are as our DFT code divides it among the atoms, and another division would give other shares.", "caution": "Some of these results are doubtful; see the notes after them.", "zero_of_the_shifts": "The blank only adds HfO₂ to HfO₂, which should shift nothing, yet its vacuum step lies 0.26 ± 0.05 V from that of the stack with no layer, for an unknown cause. So the zero of these shifts is unsure by about that much, and those from the blank were mostly more negative than the measured ones.", "threshold_shift_of_all_cells_V": {"mean": 0.084, "standard_error": 0.072, "cells": 127, "mean_from_the_stack_with_no_layer": 0.348}, "r2SCAN": {"vacuum_step_hafnia_less_silica_eV": -0.936, "slab_gap_eV": 4.355, "highest_filled_state_shares": {"O": 0.95, "Si": 0.0, "Hf": 0.03, "Al": 0.02, "Ho": 0.0}, "lowest_empty_state_shares": {"O": 0.4, "Si": 0.0, "Hf": 0.6, "Al": 0.0, "Ho": 0.0}, "threshold_shift_V": -0.614, "largest_force_left_eV_per_angstrom": 0.086, "dopants": {"Al": {"effective_coordination_number": 4.03, "oxygen_bond_angstrom": 1.782, "share_of_its_oxygens_on_Si": 0.55, "share_of_its_oxygens_on_Hf": 0.55}, "Ho": {"effective_coordination_number": 5.81, "oxygen_bond_angstrom": 2.267, "share_of_its_oxygens_on_Si": 0.27, "share_of_its_oxygens_on_Hf": 0.73}}, "Si_O_Si_bridges": 41, "oxygens_on_one_Si": 15, "O_O_bonds": 0}, "structure_from_the_learned_potentials": {"cell_angstrom": [10.5, 10.5, 29.0], "elements": "O O Si O O O O O O O Si O O O Si Si O O Si Si O O Si Si O O Si O Si Si O Si Si Si Si Si O Si Si O Si O Si O O O O O Si O O O O O O Si O O O O O O O Si O O Si O O O O O Hf O O Hf O O O O O Hf Hf Hf O Hf O O O O Hf O O O Hf O O Hf Hf O O O O O O O Hf O O O Hf Hf Hf O O O O O O O O Hf O O O Hf Hf Hf O Hf O Hf O O Hf O O O O Hf Hf Hf O O Al O O O O Al O O Al Ho Al Al O O O O O O Al Ho", "tags": "01011101001011010000100101111100011100000000010100001111011111011111100021121221221111222221221111221121121221112112212122112112122221121122122111111111111111111111", "positions_angstrom": [[8.918, 8.432, 8.644], [10.244, 0.3, 17.644], [9.775, 1.052, 7.41], [8.059, 10.188, 10.373], [5.406, 8.056, 18.95], [5.695, 0.181, 11.408], [4.837, 8.443, 8.242], [8.753, 8.343, 14.539], [6.283, 1.078, 8.858], [0.777, 1.049, 6.823], [4.807, 6.672, 11.833], [5.702, 6.305, 5.813], [0.407, 9.639, 10.357], [5.032, 6.726, 10.237], [7.134, 6.383, 6.686], [1.994, 10.271, 13.448], [3.78, 4.45, 5.558], [2.109, 9.531, 5.698], [1.842, 8.138, 6.539], [5.511, 2.351, 8.212], [1.527, 7.879, 19.188], [2.535, 3.349, 7.512], [4.111, 5.93, 6.209], [8.611, 3.351, 10.745], [6.579, 3.515, 7.989], [1.399, 8.875, 12.842], [1.887, 0.364, 10.462], [3.334, 6.073, 12.012], [1.536, 6.362, 18.639], [9.417, 9.888, 9.563], [4.159, 5.885, 7.833], [8.142, 3.76, 7.711], [2.794, 3.078, 9.081], [0.825, 4.87, 13.964], [2.055, 5.439, 11.222], [9.168, 7.1, 13.557], [8.94, 2.442, 7.111], [2.239, 0.499, 6.396], [9.228, 8.556, 7.053], [8.087, 7.658, 6.284], [5.133, 6.892, 8.676], [8.111, 5.044, 6.686], [3.501, 2.99, 6.248], [4.367, 2.756, 9.281], [4.866, 2.257, 6.738], [1.912, 0.754, 11.989], [2.849, 6.98, 5.89], [8.049, 4.509, 11.739], [3.508, 9.333, 8.571], [3.264, 0.193, 7.677], [6.653, 6.576, 8.228], [2.259, 8.384, 8.108], [5.101, 8.178, 12.385], [1.303, 4.645, 12.447], [3.741, 10.221, 13.352], [5.174, 9.781, 12.712], [0.204, 7.961, 6.596], [2.385, 4.34, 10.041], [7.406, 2.231, 10.79], [5.742, 5.553, 12.506], [1.23, 6.711, 10.708], [0.668, 0.789, 14.002], [8.663, 4.085, 9.222], [6.832, 0.783, 10.394], [3.101, 9.818, 10.075], [9.944, 2.725, 11.425], [7.139, 4.921, 12.99], [1.968, 1.716, 9.575], [10.32, 3.549, 14.282], [9.102, 10.183, 6.801], [2.8, 1.732, 5.465], [9.939, 0.973, 9.03], [10.346, 8.096, 23.108], [5.05, 10.429, 19.94], [8.427, 2.358, 16.036], [6.845, 2.848, 23.11], [1.677, 5.363, 19.939], [1.598, 4.141, 23.482], [3.345, 1.373, 21.721], [2.091, 9.709, 15.162], [10.344, 9.347, 21.524], [3.345, 2.846, 23.108], [5.078, 1.682, 17.865], [8.646, 6.64, 17.802], [8.595, 1.426, 13.376], [3.418, 9.331, 19.216], [8.596, 1.702, 23.535], [3.345, 6.624, 21.723], [6.846, 6.623, 21.722], [8.594, 9.391, 23.482], [8.596, 5.51, 22.01], [8.791, 2.713, 19.498], [10.346, 6.625, 21.719], [1.594, 1.7, 23.533], [8.501, 1.441, 18.011], [6.88, 3.017, 17.898], [0.011, 3.062, 17.445], [10.336, 3.98, 19.375], [3.346, 8.097, 23.11], [5.095, 1.7, 23.534], [1.586, 10.388, 19.664], [5.696, 2.18, 15.922], [10.345, 1.374, 21.722], [8.457, 8.032, 19.322], [3.555, 0.346, 17.857], [5.096, 6.95, 23.534], [5.266, 7.176, 17.108], [6.844, 9.346, 21.526], [10.344, 4.098, 21.528], [5.299, 8.792, 15.772], [6.831, 9.364, 19.457], [7.209, 1.334, 14.656], [6.847, 8.095, 23.109], [6.764, 0.387, 18.089], [2.776, 5.677, 17.786], [5.091, 4.141, 23.483], [8.592, 4.143, 23.484], [10.47, 6.25, 14.141], [6.846, 1.374, 21.723], [8.696, 0.033, 19.767], [8.598, 6.95, 23.535], [5.095, 0.26, 22.01], [3.444, 8.338, 17.466], [5.069, 2.793, 19.58], [3.345, 4.097, 21.525], [3.399, 4.012, 19.379], [6.731, 4.261, 19.47], [1.594, 0.261, 22.007], [6.721, 5.637, 17.914], [5.095, 5.511, 22.01], [5.095, 9.391, 23.483], [8.594, 0.262, 22.01], [6.845, 4.096, 21.527], [5.002, 5.29, 19.9], [10.268, 9.237, 19.135], [1.593, 9.391, 23.481], [1.587, 2.894, 19.614], [8.594, 5.29, 19.755], [3.346, 9.345, 21.525], [10.346, 2.847, 23.11], [6.675, 4.115, 16.181], [1.594, 5.511, 22.01], [1.594, 6.95, 23.535], [4.942, 5.142, 16.232], [3.46, 8.726, 15.704], [6.904, 3.762, 14.129], [7.251, 7.697, 16.657], [6.372, 10.036, 13.833], [8.633, 4.975, 16.358], [7.079, 8.925, 15.301], [10.007, 8.233, 17.321], [3.417, 2.955, 17.638], [3.186, 5.455, 15.988], [10.215, 9.664, 15.581], [10.179, 2.042, 13.068], [9.675, 3.599, 15.984], [0.096, 5.772, 18.122], [8.002, 10.382, 15.826], [9.502, 7.653, 12.096], [3.524, 7.021, 15.379], [7.873, 6.152, 13.732], [1.916, 4.692, 15.123], [0.585, 8.095, 11.531], [1.682, 1.528, 17.983]]}, "structure_after_r2SCAN": {"cell_angstrom": [10.5, 10.5, 29.0], "elements": "O O Si O O O O O O O Si O O O Si Si O O Si Si O O Si Si O O Si O Si Si O Si Si Si Si Si O Si Si O Si O Si O O O O O Si O O O O O O Si O O O O O O O Si O O Si O O O O O Hf O O Hf O O O O O Hf Hf Hf O Hf O O O O Hf O O O Hf O O Hf Hf O O O O O O O Hf O O O Hf Hf Hf O O O O O O O O Hf O O O Hf Hf Hf O Hf O Hf O O Hf O O O O Hf Hf Hf O O Al O O O O Al O O Al Ho Al Al O O O O O O Al Ho", "tags": "01011101001011010000100101111100011100000000010100001111011111011111100021121221221111222221221111221121121221112112212122112112122221121122122111111111111111111111", "positions_angstrom": [[8.918, 8.432, 8.644], [10.259, 0.503, 17.402], [9.775, 1.052, 7.41], [8.063, 10.203, 10.368], [5.431, 8.27, 18.716], [5.65, 0.206, 11.318], [4.837, 8.443, 8.242], [8.765, 8.513, 14.319], [6.283, 1.078, 8.858], [0.777, 1.049, 6.823], [4.775, 6.71, 11.816], [5.702, 6.305, 5.813], [0.432, 9.682, 10.312], [4.984, 6.732, 10.224], [7.134, 6.383, 6.686], [1.987, 10.359, 13.38], [3.78, 4.45, 5.558], [2.109, 9.531, 5.698], [1.842, 8.138, 6.539], [5.511, 2.351, 8.212], [1.503, 8.095, 18.932], [2.535, 3.349, 7.512], [4.111, 5.93, 6.209], [8.62, 3.368, 10.716], [6.579, 3.515, 7.989], [1.374, 8.96, 12.78], [1.883, 0.379, 10.422], [3.299, 6.117, 12.006], [1.543, 6.587, 18.356], [9.414, 9.897, 9.554], [4.159, 5.885, 7.833], [8.142, 3.76, 7.711], [2.794, 3.078, 9.081], [0.797, 5.011, 13.788], [2.064, 5.521, 11.113], [9.15, 7.237, 13.386], [8.94, 2.442, 7.111], [2.239, 0.499, 6.396], [9.228, 8.556, 7.053], [8.087, 7.658, 6.284], [5.133, 6.892, 8.676], [8.111, 5.044, 6.686], [3.501, 2.99, 6.248], [4.367, 2.756, 9.281], [4.866, 2.257, 6.738], [1.98, 0.812, 11.931], [2.849, 6.98, 5.89], [8.082, 4.575, 11.654], [3.508, 9.333, 8.571], [3.264, 0.193, 7.677], [6.653, 6.576, 8.228], [2.259, 8.384, 8.108], [5.11, 8.213, 12.342], [1.197, 4.759, 12.261], [3.752, 10.24, 13.315], [5.171, 9.822, 12.635], [0.204, 7.961, 6.596], [2.417, 4.381, 9.988], [7.408, 2.253, 10.782], [5.709, 5.569, 12.436], [1.322, 6.827, 10.562], [0.671, 0.918, 13.886], [8.663, 4.085, 9.222], [6.842, 0.803, 10.377], [3.096, 9.822, 10.066], [9.982, 2.764, 11.329], [7.153, 5.02, 12.866], [1.953, 1.731, 9.539], [10.331, 3.679, 14.136], [9.102, 10.183, 6.801], [2.8, 1.732, 5.465], [9.939, 0.973, 9.03], [10.345, 8.345, 22.83], [5.047, 10.689, 19.646], [8.421, 2.524, 15.852], [6.845, 3.098, 22.833], [1.688, 5.602, 19.663], [1.598, 4.391, 23.204], [3.345, 1.622, 21.443], [2.065, 9.867, 15.067], [10.344, 9.597, 21.247], [3.345, 3.096, 22.83], [5.064, 1.848, 17.675], [8.659, 6.831, 17.58], [8.615, 1.528, 13.246], [3.418, 9.551, 18.966], [8.595, 1.952, 23.257], [3.345, 6.873, 21.445], [6.846, 6.872, 21.444], [8.594, 9.641, 23.205], [8.596, 5.76, 21.732], [8.82, 2.936, 19.263], [10.346, 6.875, 21.441], [1.594, 1.95, 23.255], [8.507, 1.636, 17.81], [6.876, 3.198, 17.696], [0.04, 3.256, 17.216], [10.353, 4.197, 19.112], [3.345, 8.346, 22.832], [5.095, 1.95, 23.256], [1.592, 10.627, 19.407], [5.694, 2.332, 15.734], [10.345, 1.624, 21.444], [8.463, 8.26, 19.065], [3.534, 0.526, 17.573], [5.096, 7.2, 23.257], [5.278, 7.354, 16.897], [6.844, 9.596, 21.248], [10.344, 4.347, 21.25], [5.324, 9.042, 15.658], [6.84, 9.574, 19.195], [7.206, 1.482, 14.499], [6.846, 8.345, 22.832], [6.777, 0.587, 17.839], [2.775, 5.887, 17.505], [5.091, 4.391, 23.205], [8.592, 4.392, 23.207], [10.431, 6.375, 13.992], [6.845, 1.623, 21.445], [8.694, 0.259, 19.515], [8.598, 7.2, 23.257], [5.095, 0.51, 21.732], [3.438, 8.491, 17.274], [5.057, 3.026, 19.349], [3.345, 4.346, 21.247], [3.395, 4.234, 19.105], [6.712, 4.487, 19.216], [1.594, 0.511, 21.729], [6.715, 5.834, 17.672], [5.095, 5.761, 21.732], [5.094, 9.64, 23.205], [8.594, 0.511, 21.732], [6.845, 4.345, 21.249], [4.986, 5.535, 19.617], [10.278, 9.456, 18.881], [1.593, 9.641, 23.203], [1.598, 3.118, 19.354], [8.602, 5.521, 19.474], [3.345, 9.595, 21.247], [10.345, 3.096, 22.833], [6.671, 4.276, 15.99], [1.594, 5.761, 21.732], [1.594, 7.2, 23.257], [4.951, 5.306, 15.992], [3.498, 8.944, 15.532], [6.954, 3.846, 13.977], [7.265, 7.842, 16.408], [6.404, 10.144, 13.68], [8.625, 5.135, 16.164], [7.096, 9.097, 15.123], [10.013, 8.428, 17.085], [3.423, 3.138, 17.399], [3.222, 5.672, 15.721], [10.184, 9.845, 15.395], [10.193, 2.15, 12.979], [9.654, 3.766, 15.8], [0.112, 5.981, 17.844], [8.027, 10.538, 15.649], [9.516, 7.714, 11.904], [3.616, 7.243, 15.148], [7.843, 6.302, 13.561], [1.962, 4.894, 14.869], [0.634, 8.15, 11.447], [1.684, 1.734, 17.738]]}, "notes_on_the_results": {"known_limit": "Where our DFT code holds a lanthanide's 4f shell in the core, it uses pslibrary's PAW files with an added f projector. That projector was set by agreement with VASP, so a repeat in VASP isn't wholly independent. "}, "run_times": ["melt and quench of 2 cells with the learned potential PET-MAD, 64 runs (164 atoms): 3,241 to 6,886 s each on 4 vCPUs (AMD EPYC, Intel Xeon).", "r²SCAN relaxation in our DFT code, 128 runs (164 atoms): 120 to 968 s each on 16 vCPUs (AMD EPYC, Intel Xeon).", "HSE06 single point in our DFT code, 4 runs (164 atoms): 566 to 756 s each on 16 vCPUs (AMD EPYC, Intel Xeon)."]}